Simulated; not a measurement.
{"material": "amorphous In₀.₇Ti₀.₃O₁N₀.₄₃ on 4H-SiC", "family": "amorphous insulators on GaN and silicon carbide", "design": {"channel": "4H-SiC", "host": "In", "guest": "Ti", "share": 0.3, "nitrogen": 0.3}, "what": "one cell of amorphous In₀.₇Ti₀.₃O₁N₀.₄₃", "formula": "In32Ti14N20O46", "method": "Quenched from the melt with the learned potential PET-MAD, which also gave the vibrations, and relaxed with its cell in r²SCAN (our DFT code). The gap with vibrations is from one snapshot, so its difference from the gap at rest is noisy. A gap is at Γ. It passes over one filled level for every 20 anions, and up to as many empty ones that are spread over fewer than ten atoms. The optical permittivity is from r²SCAN in VASP.", "check_against_measurements": {"summary": "Barriers for holes were compared with 18 photoemission values from three groups, mostly of simple oxides on GaN. A change of insulator within one group's values was 0.63 eV off, against 1.03 eV for predicting no change, but among the metal oxides alone it was hardly better than predicting no change. Barriers for electrons failed the same check (1.6 eV off, no better than no change), and oxynitrides, the interface's own dipole and the other properties are unchecked.", "properties": {"barrier for holes": {"bar": "missed, with an error in a change of 0.63 eV, where 0.5 was allowed and predicting no change gives 1.03", "least_change_taken_as_resolved": "0.65 eV"}}, "failed": {"barrier for electrons": "an error in a change of 1.63 eV, against a bar of 0.50 and 1.60 for predicting no change"}}, "caveats": ["By our own rule, a cell is partly crystallised if its cations' strongest Bragg peak is over half a perfect crystal's. Glassy ones have 0.15 to 0.4 of it, and some lie between.", "The hybrid's gaps of these glasses can miss those of real films by about 2 eV either way. Silica's is 9.9 eV against a measured 8.9 (Afanas'ev and Stesmans, 2000), and MgO's barriers on GaN are 2.3 eV for holes and 0.1 for electrons, against a measured 1.2 and 2.8 (Supardan and colleagues, 2019)."], "caution": "Some of these results are doubtful; see the notes after them.", "quench_ps": 13.8, "partly_crystallised": false, "density_g_cm3": 5.79, "optical_permittivity_zz": 9.885, "gap_ev": {"r2scan": 2.445, "hse06": 3.257, "dielectric_dependent_pbe0": 2.874, "dielectric_dependent_pbe0_with_vibrations": 2.775}, "cations": {"In": {"anions_around": 5.125, "median_bond_angstrom": 2.193}, "Ti": {"anions_around": 5.214, "median_bond_angstrom": 1.964}}, "largest_force_left_ev_angstrom": 0.04, "structure_from_learned_potential": {"lattice_angstrom": [[11.66, 0.0, 0.0], [0.0, 11.66, 0.0], [0.0, 0.0, 11.66]], "sites_fractional": [["O", 0.584, 0.5308, 0.7085], ["O", 0.0959, 0.3962, 0.5782], ["O", 0.1441, 0.5747, 0.7355], ["N", 0.6875, 0.8072, 0.0651], ["In", 0.6239, 0.418, 0.1236], ["In", 0.9257, 0.4081, 0.6474], ["In", 0.8624, 0.2292, 0.0188], ["In", 0.4924, 0.9361, 0.7149], ["N", 0.0263, 0.9709, 0.411], ["Ti", 0.9572, 0.8969, 0.8345], ["N", 0.465, 0.0231, 0.9565], ["In", 0.5367, 0.4025, 0.8272], ["Ti", 0.569, 0.1556, 0.0113], ["N", 0.0277, 0.4408, 0.2863], ["O", 0.932, 0.8393, 0.6836], ["Ti", 0.0994, 0.0849, 0.9831], ["In", 0.8557, 0.7551, 0.1048], ["O", 0.1824, 0.3062, 0.7645], ["N", 0.6196, 0.8837, 0.3413], ["In", 0.8159, 0.488, 0.9605], ["O", 0.2353, 0.1603, 0.9615], ["In", 0.8492, 0.3816, 0.3051], ["O", 0.815, 0.9767, 0.8066], ["In", 0.6471, 0.4145, 0.5723], ["O", 0.4603, 0.7755, 0.6194], ["N", 0.1519, 0.5176, 0.9659], ["In", 0.054, 0.1796, 0.7321], ["Ti", 0.4062, 0.8472, 0.9547], ["O", 0.9166, 0.8894, 0.9871], ["O", 0.9829, 0.7946, 0.2321], ["O", 0.9159, 0.7795, 0.4572], ["O", 0.293, 0.4983, 0.5525], ["O", 0.9241, 0.2132, 0.3316], ["In", 0.3406, 0.6791, 0.2046], ["O", 0.5232, 0.2709, 0.103], ["N", 0.4261, 0.7928, 0.0988], ["N", 0.9366, 0.6132, 0.0278], ["O", 0.2048, 0.8555, 0.3706], ["O", 0.6867, 0.2804, 0.3069], ["In", 0.5879, 0.7119, 0.379], ["In", 0.5994, 0.0106, 0.4685], ["In", 0.0886, 0.2697, 0.2432], ["O", 0.0138, 0.2256, 0.9144], ["Ti", 0.1787, 0.981, 0.4941], ["O", 0.1227, 0.6673, 0.457], ["N", 0.5404, 0.9399, 0.8965], ["O", 0.1249, 0.9652, 0.0835], ["O", 0.6367, 0.0615, 0.1303], ["In", 0.8054, 0.8694, 0.3433], ["O", 0.4429, 0.6976, 0.8791], ["In", 0.0339, 0.0108, 0.2327], ["In", 0.7279, 0.9602, 0.9697], ["Ti", 0.528, 0.2807, 0.3384], ["O", 0.1172, 0.0859, 0.5932], ["N", 0.931, 0.4632, 0.8242], ["O", 0.776, 0.0446, 0.4273], ["O", 0.8533, 0.9818, 0.2052], ["In", 0.7601, 0.1221, 0.2612], ["In", 0.9352, 0.1147, 0.4918], ["O", 0.4789, 0.2358, 0.879], ["Ti", 0.3668, 0.1247, 0.8715], ["In", 0.0562, 0.7162, 0.6323], ["O", 0.2131, 0.3387, 0.1207], ["In", 0.3226, 0.5743, 0.9264], ["O", 0.2755, 0.4775, 0.3071], ["N", 0.3407, 0.035, 0.7423], ["O", 0.357, 0.454, 0.7966], ["Ti", 0.0536, 0.8026, 0.3714], ["O", 0.3722, 0.2638, 0.2842], ["N", 0.1933, 0.8496, 0.6127], ["N", 0.6411, 0.0108, 0.6417], ["In", 0.3053, 0.7581, 0.4968], ["In", 0.1592, 0.3385, 0.9409], ["O", 0.5148, 0.1279, 0.3691], ["O", 0.6982, 0.74, 0.5534], ["In", 0.541, 0.9097, 0.1784], ["O", 0.1788, 0.1264, 0.2925], ["O", 0.5094, 0.4374, 0.2629], ["O", 0.6514, 0.3104, 0.7143], ["In", 0.134, 0.8011, 0.0122], ["In", 0.7586, 0.8684, 0.6668], ["Ti", 0.214, 0.9351, 0.7585], ["In", 0.4235, 0.5036, 0.4291], ["In", 0.6096, 0.6891, 0.9497], ["In", 0.1332, 0.4908, 0.4309], ["N", 0.4075, 0.6775, 0.371], ["N", 0.0757, 0.0121, 0.8337], ["N", 0.7196, 0.1536, 0.9313], ["Ti", 0.5817, 0.6763, 0.6533], ["In", 0.8239, 0.6245, 0.4748], ["O", 0.1733, 0.6899, 0.1459], ["N", 0.8079, 0.3757, 0.1167], ["In", 0.0669, 0.5435, 0.1375], ["N", 0.2571, 0.8519, 0.8895], ["N", 0.6309, 0.5045, 0.961], ["O", 0.7546, 0.67, 0.3143], ["O", 0.0089, 0.1564, 0.114], ["In", 0.7389, 0.1513, 0.7384], ["Ti", 0.2231, 0.4487, 0.6856], ["O", 0.8045, 0.4363, 0.4816], ["O", 0.9325, 0.5875, 0.6076], ["O", 0.0388, 0.7488, 0.8536], ["Ti", 0.3418, 0.0999, 0.3163], ["O", 0.5085, 0.3452, 0.4793], ["O", 0.3895, 0.009, 0.2131], ["Ti", 0.0285, 0.5813, 0.8731], ["Ti", 0.3438, 0.3978, 0.1913], ["O", 0.5809, 0.5721, 0.4991], ["O", 0.3246, 0.0291, 0.4593], ["O", 0.6566, 0.7512, 0.7742], ["O", 0.3791, 0.5217, 0.0932], ["N", 0.8948, 0.2147, 0.6454]]}, "structure_after_r2scan": {"lattice_angstrom": [[11.667, 0.026, -0.069], [0.026, 11.402, 0.128], [-0.069, 0.128, 11.557]], "sites_fractional": [["O", 0.5595, 0.5291, 0.7123], ["O", 0.0945, 0.3668, 0.6232], ["O", 0.1544, 0.5667, 0.741], ["N", 0.7008, 0.8153, 0.0701], ["In", 0.6278, 0.422, 0.1246], ["In", 0.9126, 0.4, 0.6555], ["In", 0.8747, 0.2411, 0.0121], ["In", 0.506, 0.9148, 0.7458], ["N", 0.9953, 0.9962, 0.41], ["Ti", 0.9644, 0.9072, 0.8044], ["N", 0.4341, 0.0325, 0.9748], ["In", 0.5356, 0.3993, 0.8527], ["Ti", 0.5673, 0.1433, 0.9953], ["N", 0.0271, 0.4448, 0.3032], ["O", 0.9304, 0.8831, 0.6408], ["Ti", 0.0962, 0.0651, 0.9824], ["In", 0.8301, 0.7115, 0.1508], ["O", 0.2317, 0.2696, 0.7814], ["N", 0.6504, 0.8715, 0.3448], ["In", 0.8146, 0.5159, 0.958], ["O", 0.234, 0.1473, 0.9728], ["In", 0.8436, 0.4078, 0.2982], ["O", 0.8129, 0.9568, 0.8159], ["In", 0.634, 0.4097, 0.5841], ["O", 0.473, 0.7827, 0.6055], ["N", 0.1403, 0.509, 0.962], ["In", 0.0715, 0.1862, 0.7215], ["Ti", 0.3807, 0.8658, 0.9719], ["O", 0.9639, 0.9362, 0.9737], ["O", 0.9766, 0.812, 0.2077], ["O", 0.9427, 0.7515, 0.419], ["O", 0.2896, 0.4716, 0.5668], ["O", 0.9085, 0.2314, 0.3271], ["In", 0.3432, 0.6851, 0.2], ["O", 0.5366, 0.2997, 0.0268], ["N", 0.4491, 0.7853, 0.0947], ["N", 0.9511, 0.6363, 0.033], ["O", 0.1737, 0.8666, 0.3428], ["O", 0.6716, 0.3014, 0.2909], ["In", 0.5962, 0.698, 0.3654], ["In", 0.5979, 0.9971, 0.4731], ["In", 0.0839, 0.2636, 0.2609], ["O", 0.0209, 0.2237, 0.9042], ["Ti", 0.1536, 0.0053, 0.4718], ["O", 0.1561, 0.6581, 0.4447], ["N", 0.529, 0.969, 0.9263], ["O", 0.1496, 0.9587, 0.0924], ["O", 0.6133, 0.0887, 0.1436], ["In", 0.8381, 0.9016, 0.3604], ["O", 0.437, 0.738, 0.8645], ["In", 0.0362, 0.001, 0.2286], ["In", 0.7809, 0.9681, 0.004], ["Ti", 0.519, 0.2854, 0.3409], ["O", 0.1308, 0.1179, 0.5675], ["N", 0.9174, 0.4858, 0.8144], ["O", 0.7581, 0.0692, 0.4251], ["O", 0.8446, 0.0037, 0.1896], ["In", 0.7536, 0.1429, 0.2551], ["In", 0.9147, 0.1386, 0.4936], ["O", 0.4764, 0.21, 0.8364], ["Ti", 0.3448, 0.1315, 0.85], ["In", 0.0452, 0.7404, 0.5912], ["O", 0.197, 0.3438, 0.1361], ["In", 0.3003, 0.6103, 0.9155], ["O", 0.2741, 0.4616, 0.3252], ["N", 0.3381, 0.9885, 0.7679], ["O", 0.3554, 0.46, 0.8216], ["Ti", 0.0882, 0.7448, 0.3228], ["O", 0.3835, 0.2496, 0.2568], ["N", 0.1863, 0.857, 0.6018], ["N", 0.6345, 0.0091, 0.65], ["In", 0.322, 0.8017, 0.488], ["In", 0.1697, 0.3268, 0.9527], ["O", 0.5071, 0.1281, 0.3866], ["O", 0.7226, 0.7182, 0.565], ["In", 0.5647, 0.9084, 0.1758], ["O", 0.1852, 0.1168, 0.3202], ["O", 0.4965, 0.4402, 0.2537], ["O", 0.6642, 0.3195, 0.7369], ["In", 0.0785, 0.7894, 0.0346], ["In", 0.7558, 0.8679, 0.6665], ["Ti", 0.2124, 0.8942, 0.7663], ["In", 0.408, 0.5172, 0.4416], ["In", 0.5923, 0.7121, 0.9593], ["In", 0.1173, 0.4786, 0.4662], ["N", 0.4094, 0.692, 0.3683], ["N", 0.0974, 0.0081, 0.8107], ["N", 0.7345, 0.1434, 0.9409], ["Ti", 0.5834, 0.672, 0.6503], ["In", 0.8319, 0.612, 0.4688], ["O", 0.1614, 0.6809, 0.1863], ["N", 0.8182, 0.3891, 0.1074], ["In", 0.0722, 0.5211, 0.1346], ["N", 0.2292, 0.7956, 0.9188], ["N", 0.6309, 0.5284, 0.9679], ["O", 0.7564, 0.6044, 0.2944], ["O", 0.0212, 0.1551, 0.1131], ["In", 0.7355, 0.1458, 0.7491], ["Ti", 0.2369, 0.4328, 0.707], ["O", 0.7957, 0.4285, 0.5018], ["O", 0.9747, 0.5699, 0.5724], ["O", 0.0141, 0.7521, 0.8086], ["Ti", 0.3535, 0.0843, 0.3213], ["O", 0.4968, 0.3507, 0.4803], ["O", 0.3998, 0.9813, 0.2292], ["Ti", 0.0347, 0.5847, 0.8508], ["Ti", 0.3367, 0.4058, 0.1983], ["O", 0.5765, 0.5731, 0.4998], ["O", 0.3266, 0.9925, 0.4568], ["O", 0.6471, 0.7583, 0.7738], ["O", 0.3493, 0.5334, 0.0922], ["N", 0.8933, 0.2073, 0.6596]]}, "notes_on_the_results": {"known_limit": "Against 12 measured cases on GaN and SiC, ten of this method's conduction edges were within about 0.8 eV, as often high as low. MgO's was about 3 eV too low, and that of an oxide of Al and Ti 1.5 eV too high. So a change in the barrier for electrons between insulators was no better than predicting none. "}, "run_times": ["r²SCAN and HSE06 on the channel's crystal in our DFT code (8 atoms): 8 s on 16 vCPUs (Intel Xeon).", "melt, quench and vibrations of the glass with PET-MAD, 6 runs (112 atoms): 2,014 to 2,406 s each on 4 vCPUs (AMD EPYC).", "r²SCAN relaxation of the glass in our DFT code, 6 runs (112 atoms): 240 to 973 s each on 16 vCPUs (AMD EPYC, Intel Xeon).", "levels of the glass in our DFT code, once with HSE06 and twice with dielectric-dependent PBE0, 6 runs (112 atoms): 362 to 804 s each on 16 vCPUs (AMD EPYC, Intel Xeon).", "melt and quench of the insulator on the channel with PET-MAD, 10 runs (293 atoms): 785 to 4,073 s each on 16 vCPUs (AMD EPYC, Intel Xeon).", "r²SCAN relaxation of the stack in our DFT code, 10 runs (389 atoms): 314 to 1,133 s each on 16 vCPUs (AMD EPYC, Intel Xeon)."]}